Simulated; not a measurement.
{"formula": "LaCoZr2N4", "space_group": "Cmcm", "property": "orbital make-up of the electronic states", "method": {"name": "r²SCAN, with Löwdin's projections of the states", "program": "our DFT code", "known_error": "In our tests on 61 crystals, our DFT code and VASP agreed within 0.05 eV on a centre and 1 point on a share nine times in ten, but another choice of orbitals often changes a share by 10 to 60% of itself, and typically moves a centre by 0.1 eV, or by 0.3 for an early metal's d and 0.7 for a metal's p."}, "notes": ["Our DFT code projects the states on free atoms' orbitals, made orthogonal by Löwdin's method, and our own script averages over energy, so counts and shares are approximate.", "A shell's centre is the mean energy of the middle 80% of its filled states, over all its element's atoms, and its marks are the means around their 10% and 90% points. Its count includes its share of the bonds, so a formally empty shell has one too.", "What a shell has below the lowest energy that is counted, as in the 2s bands of N, O and F, is left out, so its count can be short.", "Energies are from the Fermi level, and states are counted down to −12 eV. A shell may have gaps between its marks, so its centre is a mean and needn't be a level. Weight in a distant band can pull a mark far out, and the centre too.", "Densities of states are of both spins, and are converged to about 5%, except beside narrow peaks and in dips. Those at the Fermi level are averaged over about 0.1 eV, so beside a steep edge they take in its tail.", "The rest of the states lies in shells that aren't named, such as most elements' outer s, or in no orbital, as between the atoms. Most metals' empty p shells aren't projected on, so their neighbours' counts and shares take in part of that weight.", "The d shell of La is wide enough to take in part of the neighbours' states, so its weight in the filled states and at the Fermi level can be too high.", "The f shell of La is empty in the free atom, so its count is mixed in from other states, and its weight in the filled states and at the Fermi level depends much on the projection.", "The remaining notes are on the crystal's structure and ground state.", "r²SCAN can give a metal moments that are too large, or that the real one lacks, and can choose the wrong order."], "caution": "The crystal's structure or ground state is in some doubt; see the notes after the results.", "structure": {"cell": {"a": 3.31, "b": 11.122, "c": 11.135}, "sites": [["La", "4c", 0, 0.0996, 0.25], ["Co", "4c", 0, 0.8376, 0.25], ["Zr", "8f", 0, 0.3667, 0.0528], ["N", "4a", 0, 0, 0], ["N", "4c", 0, 0.4346, 0.25], ["N", "8f", 0, 0.2653, 0.6109]], "relaxed_in": "r²SCAN", "starting_structure": "a calculated one from the Alexandria database"}, "values": {"filled_shells": {"La 5d": {"electrons_per_atom": 1.5, "centre_eV": -3.83, "lower_mark_eV": -5.9, "upper_mark_eV": -1.1}, "La 4f": {"electrons_per_atom": 0.3, "centre_eV": -2.61, "lower_mark_eV": -5.2, "upper_mark_eV": -0.5}, "Co 3d": {"electrons_per_atom": 7.4, "centre_eV": -2.99, "lower_mark_eV": -5.6, "upper_mark_eV": -0.8}, "Zr 4d": {"electrons_per_atom": 2.2, "centre_eV": -4.02, "lower_mark_eV": -5.9, "upper_mark_eV": -1.2}, "N 2p": {"electrons_per_atom": 4.1, "centre_eV": -4.11, "lower_mark_eV": -5.8, "upper_mark_eV": -1.8}}, "states_at_the_fermi_level_per_eV_per_atom": 0.17, "mean_states_per_eV_per_atom_in_ranges_from_the_fermi_level": {"−1.5 to 0 eV": 0.35, "−0.3 to 0 eV": 0.23, "0 to 0.3 eV": 0.22, "0 to 1.5 eV": 0.26}, "shares_at_the_fermi_level_percent": {"Co 3d": 37, "Zr 4d": 30, "N 2p": 18, "La 5d": 8, "La 4f": 3, "the rest": 4}, "states_at_the_fermi_level_per_eV_per_atom_of_its_element": {"La 5d": 0.11, "La 4f": 0.046, "Co 3d": 0.5, "Zr 4d": 0.2, "N 2p": 0.061}}, "ground_state": {"method": "r²SCAN", "program": "our DFT code", "energy_above_hull_meV_per_atom": 0, "magnetic_order": "antiferromagnetic"}, "notes_on_the_results": {"notes": ["Within 1.5 eV of the Fermi level the density of states, per eV and atom and averaged over about 0.1 eV, is highest (0.58) at −1.30 eV. It stays above half of that from −2.48 to −0.73 eV, which reaches beyond those 1.5 eV. Within 1.5 eV of the Fermi level it is lowest (0.11) at −0.55 eV.", "The remaining notes are on the crystal's structure and ground state.", "A non-collinear magnetic order, of which none was calculated, is likely to be lower.", "In its magnetic order, a distortion shifts atoms by up to 0.02 Å, which is averaged out in the structure that is given.", "The ground state's bands, in r²SCAN, touch or overlap only slightly, and that functional can close a real gap."]}, "run_times": {"this_property": ["Our DFT code, r²SCAN single point with density of states (64 atoms, 72 k-points, 432-point k-mesh for the density of states, spin-polarised): 31 min on 16 vCPUs (AMD EPYC)."]}}